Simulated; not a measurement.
{"formula": "Ca2B2O5", "space_group": "P2_12_12_1", "property": "Pockels effect", "method": {"name": "r²SCAN perturbation theory for χ⁽²⁾, the Raman tensors, the Born charges and the vibrations at Γ, in a clamped cell at 0 K and at low optical frequency", "program": "The DFT code, with our own scripts for combining those by Veithen, Gonze and Ghosez's formula", "known_error": "In our tests on ten bulk crystals with gaps over 1.5 eV in r²SCAN, a main entry was typically 16% from the measured one and 0.6 to 1.3 times it, but three or four times off against films of AlN and GaN, and other entries were rougher."}, "notes": ["r is in Voigt's notation, with x, y and z along a, b and c. Symmetry gives the entries that aren't listed, and all change sign in the inverted crystal.", "Each largest value is over all polarisations of the light and directions of the field. The field's sense, which isn't given, is the one that makes r positive, and its parts' signs follow that.", "A field E changes the refractive index n by −n³rE/2.", "The remaining notes are on the crystal's structure and ground state.", "The gap in r²SCAN is typically 20 to 30% too narrow, by our tests."], "structure": {"cell": {"a": 3.545, "b": 6.342, "c": 19.217}, "sites": [["Ca", "4a", 0.2045, 0.1988, 0.2893], ["Ca", "4a", 0.2027, 0.058, 0.5619], ["B", "4a", 0.1439, 0.4984, 0.5825], ["B", "4a", 0.1845, 0.2841, 0.8437], ["O", "4a", 0.0019, 0.2019, 0.9039], ["O", "4a", 0.1879, 0.5154, 0.3523], ["O", "4a", 0.2007, 0.4422, 0.5153], ["O", "4a", 0.2072, 0.3596, 0.635], ["O", "4a", 0.2094, 0.1745, 0.7832]], "relaxed_in": "r²SCAN", "starting_structure": "a measured one from the Crystallography Open Database"}, "values": {"largest_r_pm_per_V": 0.05, "largest_n3r_pm_per_V": 0.23, "largest_n3r_over_the_permittivity_along_the_field_pm_per_V": 0.03, "of_the_largest_r": {"light_polarised": "at θ = 45° from z and φ = 0° from x", "field": "along b", "electrons_part_pm_per_V": 0.04, "ions_part_pm_per_V": 0.01, "clamped_permittivity_along_the_field": 7.98, "vibrations_that_give_most": [{"frequency_cm-1": 234, "part_pm_per_V": 0.25, "kinetic_energy": "79% on O and 15% on Ca"}, {"frequency_cm-1": 304, "part_pm_per_V": -0.23, "kinetic_energy": "65% on O and 34% on Ca"}, {"frequency_cm-1": 149, "part_pm_per_V": 0.11, "kinetic_energy": "74% on O, 15% on Ca and 11% on B"}]}, "r_pm_per_V": {"r52": -0.05, "r63": -0.02, "r41": -0.01}, "electrons_parts_pm_per_V": {"r52": -0.04, "r63": -0.04, "r41": -0.04}, "ions_parts_pm_per_V": {"r52": -0.01, "r63": 0.02, "r41": 0.03}, "refractive_indices_for_light_polarised": {"along a": 1.623, "along b": 1.679, "along c": 1.689}}, "ground_state": {"method": "r²SCAN", "program": "dft", "energy_above_hull_meV_per_atom": 0, "magnetic_order": "none"}, "notes_on_the_results": {"notes": ["The electrons' response keeps r²SCAN's own gap, which is about 5.4 eV on its k-mesh, though a mesh can miss the band edges. The cell is clamped, as above its acoustic resonances, so the part that a piezoelectric strain adds is left out.", "The product n³r is largest for about the same light and field as r.", "The ratio of n³r to the clamped permittivity along the field is largest for about the same light and field as r."]}, "run_times": {"this_property": ["r²SCAN DFPT Raman tensors and χ⁽²⁾ with their ground state (36 atoms, 15 k-points, 48-point k-mesh for the density and further k-points of its own for the field's response): 93 s on 16 vCPUs (AMD EPYC).", "r²SCAN DFPT Γ-point phonons, permittivity and Born charges with their ground state (36 atoms, 24 k-points, further k-points of its own for the field's response): 2.2 min on 16 vCPUs (AMD EPYC).", "Together these used 61 vCPU-minutes."]}}